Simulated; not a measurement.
{"formula": "RbLaHgSe3", "space_group": "Cmcm", "property": "Bader charges", "method": {"name": "r²SCAN+rVV10, with Bader's analysis of the density", "program": "our DFT code", "known_error": "In our tests on over 100 crystals, our DFT code's and VASP's mean charges of an element differed by 0.01 e in the median, and by about 0.3 e at most, in perchlorates, where our DFT code's match a calculation with all the electrons."}, "notes": ["A Bader charge is not an oxidation state: in a salt it's usually smaller, and in an alloy it also counts how the atoms share the space.", "Our own script averages the atoms' charges, and gives any maximum of the density on a bond between two like atoms of a non-metal or metalloid to those atoms.", "The values leave out spin–orbit coupling.", "The remaining notes are on the crystal's structure and ground state.", "The gap in r²SCAN+rVV10 is typically 20 to 30% too narrow, by our tests.", "With spin–orbit coupling a gap in r²SCAN+rVV10 is usually too narrow, so it needn't be nearer the real one than the gap without."], "structure": {"cell": {"a": 4.405, "b": 14.94, "c": 11.417}, "sites": [["Rb", "4c", 0, 0.2543, 0.25], ["La", "4a", 0, 0, 0], ["Hg", "4c", 0, 0.5433, 0.25], ["Se", "4c", 0, 0.9309, 0.25], ["Se", "8f", 0, 0.367, 0.5539]], "relaxed_in": "r²SCAN+rVV10", "starting_structure": "a calculated one from the Alexandria database"}, "values": {"mean_charges_e": {"Rb": 0.82, "La": 1.85, "Hg": 0.22, "Se": -0.96}, "mean_basin_volumes_Å3": {"Rb": 28.6, "La": 21.8, "Hg": 24.9, "Se": 37.5}}, "ground_state": {"method": "r²SCAN+rVV10", "program": "our DFT code", "energy_above_hull_meV_per_atom": 0, "magnetic_order": "none"}, "run_times": {"this_property": ["Our DFT code, r²SCAN+rVV10 single point with Bader charges (12 atoms, 120 k-points): 36 s on 4 vCPUs (AMD EPYC)."]}}